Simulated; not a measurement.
{"formula": "YCuZnAs2", "space_group": "P3m1", "property": "band gap", "method": {"name": "HSE06, without phonons or spin–orbit coupling, but for the values that name the coupling", "program": "dft", "known_error": "In our tests on 80 compounds of Cu or Ag, HSE06 missed the measured gap by 0.35 eV on average, and was usually too narrow."}, "values": {"band_gap_eV": 0.46, "gap_type": "indirect", "valence_top_at": "Γ", "conduction_bottom_at": "L", "least_direct_gap_eV": 1.18, "least_direct_gap_at": "Γ", "band_gap_with_spin_orbit_eV": 0.39}, "structure": {"cell": {"a": 4.092, "c": 6.717}, "sites": [["Y", "1a", 0, 0, 0], ["Cu", "1b", "1/3", "2/3", 0.3427], ["Zn", "1c", "2/3", "1/3", 0.6059], ["As", "1b", "1/3", "2/3", 0.731], ["As", "1c", "2/3", "1/3", 0.2377]], "relaxed_in": "r²SCAN", "starting_structure": "a calculated one from the Materials Project"}, "ground_state": {"method": "r²SCAN", "program": "dft", "energy_above_hull_meV_per_atom": 9, "band_gap_eV": 0.2, "magnetic_order": "none"}, "notes_on_the_results": {"notes": ["The gap with spin–orbit coupling is HSE06's, less the 0.07 eV that the coupling takes from the gap in r²SCAN on this structure."]}, "run_times": {"this_property": ["HSE06 single point with band energies (5 atoms, 196 k-points, bands at 5 k-points): 29 s on 16 vCPUs (AMD EPYC).", "r²SCAN+SOC single point with band energies (5 atoms, 196 k-points, with a search for the band edges over many further k-points): 11 s on 16 vCPUs (AMD EPYC).", "Together these used 11 vCPU-minutes.", "Of these, the runs added for a study of the band edges with spin–orbit coupling (methods run: r²SCAN+SOC) used 2.9 vCPU-minutes.", "A calculation may also rest on runs that weren't added for it."]}}